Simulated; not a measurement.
{"formula": "Cs2Cu3IrF12", "space_group": "R-3m", "property": "orbital make-up of the electronic states", "method": {"name": "r²SCAN+U (U = 3 eV on Cu), with Löwdin's projections of the states", "program": "our DFT code", "known_error": "In our tests on eleven compounds of Cr to Ni, VASP's U, which acts on other orbitals than our DFT code's, gave the d states 1 to 9 points more of the valence edge, in one made the lowest empty state another band's, and moved the d states' centre up by up to 0.4 eV and the anion's p down by up to 0.6 in the five where those were compared, while another choice of orbitals often changes a share by 10 to 60% of itself."}, "notes": ["Our DFT code projects the states on free atoms' orbitals, made orthogonal by Löwdin's method, and our own script averages over energy, so counts and shares are approximate.", "A shell's centre is the mean energy of the middle 80% of its filled states, over all its element's atoms, and its marks are the means around their 10% and 90% points. Its count includes its share of the bonds, so a formally empty shell has one too.", "What a shell has below the lowest energy that is counted, as in the 2s bands of N, O and F, is left out, so its count can be short.", "Energies are from the valence-band top, and states are counted down to −12 eV, or −17 for Cs 5p. A shell may have gaps between its marks, so its centre is a mean and needn't be a level. Weight in a distant band can pull a mark far out, and the centre too.", "The U lowers the filled states of the shell that it acts on and raises the empty ones, so these figures depend on its size.", "The shares of the highest filled and the lowest empty state are means over any states that are degenerate with them. Those within 0.3 eV can differ, since a flatter band nearby can outweigh that state.", "The rest of the states lies in shells that aren't named, such as most elements' outer s, or in no orbital, as between the atoms. Most metals' empty p shells aren't projected on, so their neighbours' counts and shares take in part of that weight.", "The empty d shell of Cs isn't projected on, so the other atoms' shares take in part of that weight.", "These states are calculated without spin–orbit coupling, which would split Cs 5p and Ir 5d.", "The remaining notes are on the crystal's structure and ground state.", "The magnetic orders were compared without spin–orbit coupling, which is strong on Ir, and can change which is lowest.", "r²SCAN+U can choose the wrong magnetic order, or give one to a crystal that really has none.", "Where Cu is beyond divalent, the gap and the moments can be false: r²SCAN with a U gave both to LaCuO₃, whose films are paramagnetic metals (Wang et al., arXiv:2504.07369, 2025)."], "caution": "The crystal's structure or ground state is in some doubt; see the notes after the results.", "structure": {"cell": {"a": 7.106, "c": 19.969}, "sites": [["Cs", "6c", 0, 0, 0.3909], ["Cu", "9d", 0.5, 0, 0.5], ["Ir", "3a", 0, 0, 0], ["F", "18h", 0.1301, 0.8699, 0.1845], ["F", "18h", 0.133, 0.867, 0.9473]], "relaxed_in": "r²SCAN+U (U = 3 eV on Cu)", "starting_structure": "a guess, made by putting other elements into another crystal's structure, and relaxing or resizing it with learned potentials"}, "values": {"filled_shells": {"Cs 5p": {"electrons_per_atom": 6.0, "centre_eV": -7.01, "lower_mark_eV": -7.3, "upper_mark_eV": -6.0}, "Cu 3d": {"electrons_per_atom": 9.1, "centre_eV": -3.9, "lower_mark_eV": -6.4, "upper_mark_eV": -2.0}, "Ir 5d": {"electrons_per_atom": 6.4, "centre_eV": -3.31, "lower_mark_eV": -7.2, "upper_mark_eV": -0.1}, "F 2p": {"electrons_per_atom": 5.7, "centre_eV": -4.41, "lower_mark_eV": -6.7, "upper_mark_eV": -2.4}}, "shares_within_0.3_eV_of_the_valence_band_top_percent": {"Ir 5d": 65, "F 2p": 32, "Cu 3d": 2, "the rest": 2}, "shares_within_0.3_eV_of_the_conduction_band_bottom_percent": {"Ir 5d": 72, "F 2p": 26, "the rest": 1}, "shares_of_the_highest_filled_state_percent": {"Ir 5d": 63, "F 2p": 33, "Cu 3d": 2, "the rest": 1}, "shares_of_the_lowest_empty_state_percent": {"Ir 5d": 72, "F 2p": 26, "the rest": 1}, "other_spins_edge_below_the_valence_band_top_eV": 0.29, "other_spins_edge_above_the_conduction_band_bottom_eV": 1.48, "top_and_bottom_have_opposite_spins": false}, "ground_state": {"method": "r²SCAN+U", "program": "our DFT code", "energy_above_hull_meV_per_atom": 2, "magnetic_order": "ferrimagnetic", "kind_of_order_is_decided_in_this_method": false}, "notes_on_the_results": {"notes": ["The highest energy at which Cs 5p holds most of the states is −6.99 eV, with no empty range between that and the next filled states.", "The remaining notes are on the crystal's structure and ground state.", "The magnetic order is undecided, since the lowest states are too close to rank with confidence.", "In its magnetic order, a distortion strains the crystal by up to 0.3% and shifts atoms by up to 0.05 Å, which is averaged out in the structure that is given.", "The electrons with a U may settle in several states, and this is the lowest that a search found in this cell.", "The crystal has moments on Ir, which has no U, and in our tests on such compounds the gap in r²SCAN+U was typically a third of HSE06's."]}, "run_times": {"this_property": ["Our DFT code, r²SCAN+U single point with density of states (18 atoms, 5×5×5 k-mesh, 900-point k-mesh for the density of states, spin-polarised): 2.4 min on 16 vCPUs (Intel Xeon)."]}}